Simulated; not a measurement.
{"formula": "Hf3Cu4Zn2", "space_group": "C2/m", "property": "orbital make-up of the electronic states", "method": {"name": "r²SCAN, with Löwdin's projections of the states", "program": "our DFT code", "known_error": "In our tests on 61 crystals, our DFT code and VASP agreed within 0.05 eV on a centre and 1 point on a share nine times in ten, but another choice of orbitals often changes a share by 10 to 60% of itself, and typically moves a centre by 0.1 eV, or by 0.3 for an early metal's d and 0.7 for a metal's p."}, "notes": ["Our DFT code projects the states on free atoms' orbitals, made orthogonal by Löwdin's method, and our own script averages over energy, so counts and shares are approximate.", "A shell's centre is the mean energy of the middle 80% of its filled states, over all its element's atoms, and its marks are the means around their 10% and 90% points. Its count includes its share of the bonds, so a formally empty shell has one too.", "In our tests against measurement (in arXiv:1505.05245 and arXiv:2007.11150), r²SCAN put the d states of Zn and Cd 1.6 to 3.2 eV too high.", "Energies are from the Fermi level, and states are counted down to −12 eV, or −17 for Hf 5d and Zn 3d. A shell may have gaps between its marks, so its centre is a mean and needn't be a level. Weight in a distant band can pull a mark far out, and the centre too.", "Densities of states are of both spins, and are converged to about 5%, except beside narrow peaks and in dips. Those at the Fermi level are averaged over about 0.1 eV, so beside a steep edge they take in its tail.", "The rest of the states lies in shells that aren't named, such as most elements' outer s, or in no orbital, as between the atoms. Most metals' empty p shells aren't projected on, so their neighbours' counts and shares take in part of that weight.", "These states are calculated without spin–orbit coupling, which would split Hf 5d."], "structure": {"cell": {"a": 9.446, "b": 4.283, "c": 7.945, "beta": 121.08}, "sites": [["Hf", "2a", 0, 0, 0], ["Hf", "4i", 0.3369, 0, 0.3268], ["Cu", "4i", 0.0591, 0, 0.3924], ["Cu", "4i", 0.2754, 0, 0.9418], ["Zn", "4i", 0.3808, 0, 0.7143]], "relaxed_in": "r²SCAN", "starting_structure": "a calculated one from the Alexandria database"}, "values": {"filled_shells": {"Hf 5d": {"electrons_per_atom": 3.5, "centre_eV": -2.39, "lower_mark_eV": -5.6, "upper_mark_eV": -0.4}, "Cu 3d": {"electrons_per_atom": 9.7, "centre_eV": -3.47, "lower_mark_eV": -4.3, "upper_mark_eV": -2.6}, "Zn 3d": {"electrons_per_atom": 9.9, "centre_eV": -7.55, "lower_mark_eV": -7.7, "upper_mark_eV": -7.3}}, "states_at_the_fermi_level_per_eV_per_atom": 0.64, "mean_states_per_eV_per_atom_in_ranges_from_the_fermi_level": {"−1.5 to 0 eV": 0.57, "−0.3 to 0 eV": 0.56, "0 to 0.3 eV": 0.66, "0 to 1.5 eV": 0.52}, "shares_at_the_fermi_level_percent": {"Hf 5d": 59, "Cu 3d": 8, "Zn 3d": 1, "the rest": 33}, "states_at_the_fermi_level_per_eV_per_atom_of_its_element": {"Hf 5d": 1.13, "Cu 3d": 0.12, "Zn 3d": 0.016}}, "ground_state": {"method": "r²SCAN", "program": "our DFT code", "energy_above_hull_meV_per_atom": 58, "magnetic_order": "none"}, "notes_on_the_results": {"notes": ["Within 1.5 eV of the Fermi level the density of states, per eV and atom and averaged over about 0.1 eV, is highest (0.71) at −1.20 eV. Within 1.5 eV of the Fermi level it is lowest (0.29) at the upper end of that range."]}, "run_times": {"this_property": ["Our DFT code, r²SCAN single point with density of states (9 atoms, 9×9×9 k-mesh, 17×17×17 k-mesh for the density of states): 97 s on 16 vCPUs (AMD EPYC)."]}}